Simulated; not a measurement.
{"subject": "Diffusion of one Ag adatom at a B step (with a triangular microfacet) of Ni(111)", "series": ["Adatoms at a B step (with a triangular microfacet) of Ni(111), in which the adatom changes", "Ag adatoms at a B step (with a triangular microfacet) of metals' close-packed faces, in which the substrate's metal changes"], "substrate": "The cell has Ni₉₆ and one adatom, in 10.05 × 11.79 Å at 90°, and is 24.6 Å high. It was cut from the fcc crystal (a = 3.554 Å in RPBE), with close-packed rows along x, and its lowest 48 atoms are held. The slab is the vicinal (3 3 2) face, whose straight steps have no kinks and lie only five or six rows apart. In RPBE the slab's moments of over 0.3 μB are all parallel. The clean slab was relaxed in each semilocal method, also from one random shake, which found nothing lower by over 0.02 eV. No other reconstruction was tried, whatever the real face does.", "method": {"RPBE": "Plane-wave PAW in the DFT code, with a cutoff of 420 eV (the middle of a smooth one), 3 × 3 k-points centred on Γ, Gaussian smearing of 0.15 eV extrapolated to zero, and a dipole correction. Spin is collinear, with a free moment. Each site and saddle is converged to 0.03 eV/Å on DFT's own forces, and each saddle's DFT curvature along its path is negative or nearly zero, unless a doubt says otherwise. Forces had an SCF tolerance of 1e-6 eV an atom, which is looser than the default. Each energy had the default, and the program's search for lower electronic states. In a magnetic slab that search keeps the order of the slab's moments.", "r²SCAN+rVV10": "Converged in the same way at its own lattice constant (-2.5%), with a cutoff of 510 eV. Its points began at RPBE's, and it had no search of its own for other sites or paths.", "search": "The learned potential PET-OMat-S v1.0.0, corrected to this case's 33 RPBE points, proposed the structures. From 17 unlike places it found 6 sites and traced 5 paths between sites, and 3 exchanges with one surface atom, of which DFT followed the lowest if it came within about 0.6 eV of the hops. Every energy here is DFT's, but which sites a saddle joins, and the stability of each point in other directions, rest on that corrected potential.", "left_out": "The energies have no zero-point or thermal part, and no spin–orbit coupling. The cell is neutral, and the surface has no defects but those named."}, "known_errors": ["Against 5 measured barriers along steps, r²SCAN+rVV10's median error is 35% (0.27 eV), and against 10 measured Ehrlich–Schwoebel barriers it is 0.15 eV (120% of their mean size), with 0.68 eV the worst. PBEsol's are 39% and 136%, and RPBE's 30% and 98%. Always guessing the median measured value would err by 18% and 0.05 eV (44%), so both miss our marks. It was noticed afterwards that one measured descent probably counts from a trap at the step's brink. Counted so, r²SCAN+rVV10's median error falls to 0.10 eV (85%), which still misses. Real steps have kinks, at which descent can be easier. On flat faces, mostly of metals, r²SCAN+rVV10's barriers have a median error of 26% against 87 measurements, which misses our mark of 20%.", "Against 26 measured adsorption energies of metal atoms, nearly all on metals, r²SCAN+rVV10's median error is 26% (0.53 eV; always guessing the measured median gives 15%), and it binds too strongly in 21. That misses our mark of 10%.", "A harder search from other starts, begun on another potential, was made for 7 random cases of this sort (1 slower one had not ended, and may do worse). It changed none of 27 barriers by over 0.03 eV, and 1 more had a value in only one of the searches. Rearranged structures are only met by chance, and it met one over 0.1 eV below the usual search's lowest in none of those cases.", "In 4 random cases at steps, one more layer with a finer k-mesh and more vacuum changed barriers by a mean of 0.02 eV (4% of their mean size) and at most 0.05 eV, and adsorption energies by a mean of 0.01 eV (1% or less of their mean size) and at most 0.01 eV. It changed one case's Ehrlich–Schwoebel barriers by more, from +0.09 to -0.06 eV by a hop, and from -0.07 to -0.16 by exchange. Wider terraces weren't tried. "], "meanings": "An adsorption energy is from the clean slab and the free atom, and is negative where the atom binds. The terrace's hop runs along the step, between the first and second rows behind the edge's own. A barrier for descending counts from the lowest site at the brink, or from the terrace's if the brink has none. An Ehrlich–Schwoebel barrier is the descent's saddle less that of the terrace's hop. In an exchange the adatom takes the place of an atom of the edge, and pushes it out to the step's foot. Exchange on the terrace and along the foot isn't covered, though on some (100) faces it is the terrace's easier move.", "energies_eV": {"barrier for hopping on the terrace": {"RPBE": 0.043, "r²SCAN+rVV10": 0.049}, "barrier for hopping along the step's foot": {"RPBE": 0.255, "r²SCAN+rVV10": 0.315}, "barrier for descending by a hop": {"RPBE": 0.404, "r²SCAN+rVV10": 0.531}, "Ehrlich–Schwoebel barrier, by a hop": {"RPBE": 0.363, "r²SCAN+rVV10": 0.505}, "barrier for descending by exchange": {"RPBE": 0.624, "r²SCAN+rVV10": 0.595}, "Ehrlich–Schwoebel barrier, by exchange": {"RPBE": 0.583, "r²SCAN+rVV10": 0.568}, "energy at the step's foot, from the terrace": {"RPBE": -0.35, "r²SCAN+rVV10": -0.529}, "adsorption energy at the step's foot": {"RPBE": -2.275, "r²SCAN+rVV10": -3.248}}, "rates_per_second": {"about": "At 25, 100, 250 and 400 °C, for crossing one copy of that saddle from the site that its barrier counts from, by transition-state theory with no tunnelling or recrossing. Every method takes RPBE's prefactors, which treat the adatom alone, on a held slab, as a quantum harmonic oscillator. The prefactors haven't been checked against measurements, and an error of 0.1 eV in a barrier changes a rate 49-fold at 25 °C and 5.6-fold at 400 °C.", "hopping on the terrace": {"prefactor": "1.0e12, 1.0e12, 1.0e12, 1.0e12 (from vibrations of 1.3, 1.4 and 3.7 THz at the site, and 1.8 and 3.7 THz across the saddle)", "RPBE": "1.9e11, 2.7e11, 3.9e11, 4.8e11", "r²SCAN+rVV10": "1.5e11, 2.2e11, 3.4e11, 4.4e11"}, "hopping along the step's foot": {"prefactor": "1.4e12, 1.4e12, 1.4e12, 1.4e12 (from vibrations of 1.7, 2.5 and 3.3 THz at the site, and 2.9 and 3.4 THz across the saddle)", "RPBE": "7.0e7, 5.2e8, 5.0e9, 1.8e10", "r²SCAN+rVV10": "6.8e6, 8.0e7, 1.3e9, 6.3e9"}, "descending by a hop": {"prefactor": "1.1e12, 1.1e12, 1.1e12, 1.1e12 (from vibrations of 1.3, 1.4 and 3.7 THz at the site, and 1.8 and 3.5 THz across the saddle)", "RPBE": "1.6e5, 3.8e6, 1.4e8, 1.0e9", "r²SCAN+rVV10": "1.2e3, 7.3e4, 8.3e6, 1.1e8"}, "descending by exchange": {"prefactor": "1.0e12, 1.0e12, 1.0e12, 1.0e12 (assumed to be that for hopping on the terrace, so these rates may be tenfold off or more)", "RPBE": "2.9e1, 3.8e3, 9.9e5, 2.2e7", "r²SCAN+rVV10": "8.9e1, 9.3e3, 1.9e6, 3.6e7"}}, "sites_and_saddles_in_RPBE": {"terrace site": {"nearest_neighbours_A": "2 Ni at 2.62, 1 Ni at 2.64", "distance_beyond_the_edge's_row_A": -2.79, "height_over_the_edge's_row_A": 2.24, "most_displaced_atom_of_the_slab": "Ni, by 0.03 Å", "adatom's_Bader_charge_e": 0.05, "adatom's_Hirshfeld_moment_muB_along_the_top_layer's": 0.0, "change_in_the_work_function_eV": -0.38, "atoms_around_the_adatom_A": "Ag 0.00 0.00 0.00; Ni -1.28 1.05 -2.03; Ni 1.28 1.05 -2.03; Ni 0.00 -1.10 -2.40; Ni 0.00 3.14 -1.70; Ni -2.51 -1.08 -2.38; Ni 2.51 -1.08 -2.38"}, "saddle on the terrace": {"energy_over_the_terrace_site_eV": 0.043, "nearest_neighbours_A": "2 Ni at 2.57, 1 Ni at 3.02, 1 Ni at 3.06", "distance_beyond_the_edge's_row_A": -3.2, "height_over_the_edge's_row_A": 2.25, "most_displaced_atom_of_the_slab": "Ni, by 0.06 Å", "adatom's_Bader_charge_e": 0.06, "adatom's_Hirshfeld_moment_muB_along_the_top_layer's": 0.0, "change_in_the_work_function_eV": -0.38, "adatom's_rough_share_of_the_motion_along_the_path": 0.99, "atoms_around_the_adatom_A": "Ag 0.00 0.00 0.00; Ni 0.63 1.48 -2.00; Ni -0.67 -0.70 -2.38; Ni 1.84 -0.68 -2.29; Ni -1.90 1.43 -1.93; Ni 0.60 -2.82 -2.70; Ni 3.12 1.45 -1.96; Ni -0.66 3.55 -1.65; Ni -3.18 -0.68 -2.33"}, "site at the brink": {"energy_over_the_terrace_site_eV": 0.002, "nearest_neighbours_A": "2 Ni at 2.63, 1 Ni at 2.64", "distance_beyond_the_edge's_row_A": -1.38, "height_over_the_edge's_row_A": 2.23, "most_displaced_atom_of_the_slab": "Ni, by 0.03 Å", "adatom's_Bader_charge_e": 0.03, "adatom's_Hirshfeld_moment_muB_along_the_top_layer's": 0.0, "change_in_the_work_function_eV": -0.36, "atoms_around_the_adatom_A": "Ag 0.00 0.00 0.00; Ni -1.27 -0.36 -2.27; Ni 1.28 -0.36 -2.27; Ni 0.00 1.78 -1.96; Ni 0.00 -2.47 -2.62; Ni -2.51 1.75 -1.94; Ni 2.51 1.75 -1.94"}, "saddle of the descent by a hop": {"energy_over_the_terrace_site_eV": 0.406, "nearest_neighbours_A": "2 Ni at 2.58", "distance_beyond_the_edge's_row_A": 1.24, "height_over_the_edge's_row_A": 1.9, "most_displaced_atom_of_the_slab": "Ni, by 0.03 Å", "adatom's_Bader_charge_e": 0.01, "adatom's_Hirshfeld_moment_muB_along_the_top_layer's": -0.02, "change_in_the_work_function_eV": -0.26, "adatom's_rough_share_of_the_motion_along_the_path": 0.99, "atoms_around_the_adatom_A": "Ag 0.00 0.00 0.00; Ni -1.27 -0.88 -2.06; Ni 1.27 -0.88 -2.06; Ni 0.00 -2.98 -2.39; Ni 0.00 0.29 -3.82; Ni -3.77 -0.89 -2.08; Ni 3.77 -0.89 -2.08; Ni -1.26 2.42 -3.49; Ni 1.26 2.42 -3.49"}, "saddle of the descent by exchange": {"energy_over_the_terrace_site_eV": 0.626, "nearest_neighbours_A": "1 Ni at 2.57, 1 Ni at 2.62, 1 Ni at 2.65, 1 Ni at 2.80, 1 Ni at 2.84", "distance_beyond_the_edge's_row_A": -0.27, "height_over_the_edge's_row_A": 1.36, "most_displaced_atom_of_the_slab": "Ni, by 1.82 Å, with its neighbours 1 Ni at 2.28, 1 Ni at 2.35, 1 Ni at 2.54, 1 Ag at 2.57, 1 Ni at 2.59 Å", "adatom's_Bader_charge_e": -0.08, "adatom's_Hirshfeld_moment_muB_along_the_top_layer's": -0.03, "change_in_the_work_function_eV": -0.14, "adatom's_rough_share_of_the_motion_along_the_path": 0.25, "atoms_around_the_adatom_A": "Ag 0.00 0.00 0.00; Ni -0.56 2.24 -1.11; Ni 1.24 -1.64 -1.62; Ni -1.33 -1.63 -1.61; Ni 2.45 0.49 -1.25; Ni -2.47 0.57 -1.28; Ni -0.06 -0.48 -3.42; Ni 1.16 1.69 -2.97; Ni -1.34 1.66 -3.18"}, "site at the step's foot": {"energy_over_the_terrace_site_eV": -0.35, "nearest_neighbours_A": "2 Ni at 2.67, 1 Ni at 2.71, 2 Ni at 2.73", "distance_beyond_the_edge's_row_A": 2.4, "height_over_the_edge's_row_A": 0.28, "most_displaced_atom_of_the_slab": "Ni, by 0.03 Å", "adatom's_Bader_charge_e": 0.01, "adatom's_Hirshfeld_moment_muB_along_the_top_layer's": -0.02, "change_in_the_work_function_eV": -0.14, "atoms_around_the_adatom_A": "Ag 0.00 0.00 0.00; Ni -1.27 1.01 -2.12; Ni 1.27 1.01 -2.12; Ni 0.00 -1.14 -2.45; Ni 1.26 -2.32 -0.66; Ni -1.26 -2.32 -0.66; Ni 0.00 3.12 -1.72; Ni 2.52 -1.13 -2.43; Ni -2.52 -1.13 -2.43"}, "saddle along the step's foot": {"energy_over_the_terrace_site_eV": -0.094, "nearest_neighbours_A": "1 Ni at 2.51, 1 Ni at 2.56, 2 Ni at 2.99", "distance_beyond_the_edge's_row_A": 2.43, "height_over_the_edge's_row_A": 0.35, "most_displaced_atom_of_the_slab": "Ni, by 0.12 Å", "adatom's_Bader_charge_e": 0.06, "adatom's_Hirshfeld_moment_muB_along_the_top_layer's": -0.02, "change_in_the_work_function_eV": -0.16, "adatom's_rough_share_of_the_motion_along_the_path": 0.97, "atoms_around_the_adatom_A": "Ag 0.00 0.00 0.00; Ni 0.00 1.04 -2.28; Ni 0.00 -2.45 -0.74; Ni -1.24 -1.13 -2.47; Ni 1.25 -1.13 -2.47; Ni -2.51 0.98 -2.16; Ni 2.51 0.98 -2.16; Ni -2.50 -2.34 -0.74; Ni 2.50 -2.33 -0.74; Ni -1.26 3.11 -1.81; Ni 1.27 3.11 -1.81"}}, "clean_surface": {"work_function_eV": {"RPBE": 4.65, "r²SCAN+rVV10": 4.72}, "largest_Hirshfeld_moment_of_an_atom_muB": {"RPBE": 0.78, "r²SCAN+rVV10": 0.9}}, "free_atom": {"moment_muB": {"RPBE": 1.0, "r²SCAN+rVV10": 1.0}}, "run_times": ["r²SCAN+rVV10 relaxation of a bulk metal in the DFT code (1 atoms): 9 s on 8 vCPUs (AMD EPYC).", "r²SCAN+rVV10 relaxation of a clean slab (96 atoms): 1,199 s on 16 vCPUs (AMD EPYC).", "RPBE relaxation of a bulk metal in the DFT code (1 atoms): 8 s on 8 vCPUs (AMD EPYC).", "RPBE relaxation of a clean slab, 2 runs (96 atoms): 97 to 498 s each on 16 vCPUs (AMD EPYC).", "search for sites and paths on the learned potential PET-OMat-S v1.0.0 (97 atoms): 130 s on 8 vCPUs (Intel Xeon).", "RPBE single points that steer the search in the DFT code, 9 runs (97 atoms): 12 to 28 s each on one H100.", "search for sites and paths on the learned potential PET-OMat-S v1.0.0, corrected to the DFT points so far, 3 runs (97 atoms): 234 to 308 s each on 8 vCPUs (AMD EPYC).", "RPBE points that settle a minimum, and its search for lower states, in the DFT code, 5 runs (97 atoms): 30 to 42 s each on one H100.", "RPBE points that settle a saddle, and its search for lower states, in the DFT code, 4 runs (97 atoms): 35 to 49 s each on one H100.", "RPBE single point of a clean slab, with the search for lower states, in the DFT code (96 atoms): 333 s on 16 vCPUs (AMD EPYC).", "RPBE states of a free atom in the DFT code (1 atoms): 10 s on 8 vCPUs (AMD EPYC).", "RPBE single points for the adatom's vibrations in the DFT code, 6 runs (97 atoms): 33 to 49 s each on one H100.", "r²SCAN+rVV10 single point of a clean slab, with the search for lower states, in the DFT code (96 atoms): 935 s on 16 vCPUs (AMD EPYC).", "r²SCAN+rVV10 states of a free atom in the DFT code (1 atoms): 31 s on 8 vCPUs (AMD EPYC).", "r²SCAN+rVV10 points that settle a minimum, and its search for lower states, in the DFT code, 4 runs (97 atoms): 57 to 75 s each on one H100.", "r²SCAN+rVV10 points that settle a saddle, and its search for lower states, in the DFT code, 4 runs (97 atoms): 67 to 98 s each on one H100."]}